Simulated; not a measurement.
{"formula": "CaNiSi3", "space_group": "Cmmm", "property": "relaxed structure and formation energy", "method": {"name": "r²SCAN", "program": "dft", "known_error": "On alloys and other crystals with few anions or none in our tests, it missed measured formation enthalpies by 0.05 eV per atom and volumes by 1.5% on average. Its competing phases and elements may have used any of our builds. Put on one zero, their energies agreed within 0.13 meV per atom in nine of ten, but about one magnetic run in fifty ended in another state."}, "notes": ["A learned potential took the relaxation's first steps, and DFT finished it. No distortion of lower symmetry was looked for, except any that an order of spins or orbitals brings, so the crystal may be unstable against one.", "The hull is built from a list of measured and predicted phases of these elements, in the same method. Most of those were relaxed by a learned potential and then loosely by DFT, which in a few left the potential's cell as it was.", "In our tests the cohesive energies of 22 transition metals missed by 0.4 eV per atom on average, and a compound carries its elements' errors in proportion.", "The states at the Fermi level are averaged over about 0.1 eV.", "A label such as Si1 counts that element's sites, in the structure's order.", "The formation energy is relative to fcc Ca, ferromagnetic fcc Ni and diamond Si."], "structure": {"cell": {"a": 3.906, "b": 21.262, "c": 4.015}, "sites": [["Ca", "4i", 0, 0.1672, 0], ["Ni", "4j", 0, 0.3913, 0.5], ["Si", "4i", 0, 0.4447, 0], ["Si", "4j", 0, 0.0552, 0.5], ["Si", "4j", 0, 0.2829, 0.5]], "relaxed_in": "r²SCAN", "before_relaxation": {"source": "a calculated one, made by putting other elements into a structure from the Materials Project or the Crystallography Open Database and relaxing it with the learned potential PET-OMat", "space_group": "Cmmm", "cell": {"a": 3.922, "b": 21.309, "c": 4.037}, "sites": [["Ca", "4i", 0, 0.1672, 0], ["Ni", "4j", 0, 0.3907, 0.5], ["Si", "4i", 0, 0.4447, 0], ["Si", "4j", 0, 0.0552, 0.5], ["Si", "4j", 0, 0.2823, 0.5]]}}, "values": {"formation_energy_eV_per_atom": -0.489, "energy_above_hull_meV_per_atom": 12, "cohesive_energy_eV_per_atom": 4.64, "band_gap_eV": 0.0, "states_at_fermi_level_per_eV_per_atom": 0.28, "unenhanced_sommerfeld_coefficient_mJ_per_K2_per_mol_of_atoms": 0.66, "density_g_per_cm3": 3.65, "volume_Å3_per_atom": 16.67, "magnetic_order": "none", "dimensions_of_bonding": 3, "is_polar": false, "nearest_neighbours_Å": {"Ni–Si": 2.26, "Ca–Si": 3.0}, "neighbours": {"Ca": "10 Si at 3.00 to 3.17 Å and 4 Ni at 3.06 Å", "Ni": "5 Si (2 at 2.26, 1 at 2.30 and 2 at 2.31 Å) and 4 Ca at 3.06 Å", "Si1": "2 Ni at 2.31 Å, 1 Si at 2.35 Å and 2 Ca at 3.08 Å [4 more Si at 2.80 Å]", "Si2": "2 Ni at 2.26 Å, 1 Si at 2.35 Å and 2 Ca at 3.11 Å [4 more Si at 2.80 Å]", "Si3": "1 Ni at 2.30 Å, 2 Si at 2.40 Å and 6 Ca (4 at 3.00 and 2 at 3.17 Å)"}, "shortest_distances_of_other_pairs_Å": {"Ca–Ca": 3.91, "Ni–Ni": 3.91}, "lowest_mixture_of_other_formulas": [{"formula": "Ca2Ni3Si6", "space_group": "Cmmm", "share_of_atoms": 0.733, "formation_energy_eV_per_atom": -0.566, "structure_is_from": "our own calculations"}, {"formula": "CaSi2", "space_group": "R-3m", "share_of_atoms": 0.2, "formation_energy_eV_per_atom": -0.431, "structure_is_from": "the Materials Project"}, {"formula": "Si", "share_of_atoms": 0.067}], "energy_above_that_mixture_meV_per_atom": 12}, "notes_on_the_results": {"notes": ["Another structure of this formula, one built by analogy with a form of CaPtSi₃, in space group I4mm, lies 1 meV per atom above the crystal, which counts as a tie, and its volume is about 5% smaller.", "No lower state came from starting with parallel or opposed spins."]}, "run_times": {"relaxation_and_ground_state": ["The learned potential PET-OMat, first guess at the structure, which DFT may not use (10 atoms): 9 s on 4 vCPUs (Intel Xeon).", "r²SCAN single point, 10 runs (10 atoms): from 18 s (240 k-points, light settings) to 73 s (560 k-points) on 4 vCPUs (Intel Xeon), summing to 6.4 min.", "r²SCAN single point, 4 runs (20 atoms, spin-polarised, light settings): from 7 s (135 k-points) to 23 s (100 k-points) on 16 vCPUs, summing to 52 s.", "r²SCAN relaxation (10 atoms, 240 k-points, 5 steps): 5 s on 16 vCPUs (AMD EPYC).", "r²SCAN single point with band energies (10 atoms, 280 k-points, bands at 239 k-points): 9 s on 16 vCPUs (AMD EPYC).", "Together these used 44 vCPU-minutes."]}}